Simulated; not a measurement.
{"formula": "ScZrAg6", "space_group": "Pmm2", "property": "electric field gradients and quadrupole couplings", "method": {"name": "r²SCAN", "program": "dft", "known_error": "In our tests on 74 crystals, 83 quadrupole couplings of various elements lay typically 10% from the measured ones, and within 25% four times in five, though small ones can be far off."}, "notes": ["The gradients are for atoms at rest. Vzz is the tensor's principal value of largest size. A coupling is the size of eQVzz/h, for the isotope's tabulated quadrupole moment Q (Stone, IAEA, INDC(NDS)-0833, 2021). A site's number counts its element's sites in the structure's order."], "caution": "Some of these results are doubtful; see the notes after them.", "values": {"sites": {"Sc": {"Vzz_1e21_V_per_m2": 1.01, "asymmetry": 0.13, "Vzz_axis": "along c", "isotope": "45Sc", "quadrupole_coupling_size_MHz": 5.36, "highest_NQR_line_MHz": 1.15}, "Zr": {"Vzz_1e21_V_per_m2": 2.93, "asymmetry": 0.32, "isotope": "91Zr", "quadrupole_coupling_size_MHz": 12.5, "highest_NQR_line_MHz": 3.67}, "Ag1": {"Vzz_1e21_V_per_m2": -3.07, "asymmetry": 0.2}, "Ag2": {"Vzz_1e21_V_per_m2": 3.04, "asymmetry": 0.11}, "Ag3": {"Vzz_1e21_V_per_m2": -2.21, "asymmetry": 0.53}, "Ag4": {"Vzz_1e21_V_per_m2": 1.83, "asymmetry": 0.3}}}, "structure": {"cell": {"a": 4.855, "b": 5.987, "c": 5.007}, "sites": [["Sc", "1a", 0, 0, 0], ["Zr", "1d", 0.5, 0.5, 0.3097], ["Ag", "1b", 0, 0.5, 0.9836], ["Ag", "1c", 0.5, 0, 0.3241], ["Ag", "2g", 0, 0.2531, 0.4912], ["Ag", "2h", 0.5, 0.246, 0.8162]], "relaxed_in": "r²SCAN", "starting_structure": "a calculated one from the Open Quantum Materials Database"}, "ground_state": {"method": "r²SCAN", "program": "dft", "energy_above_hull_meV_per_atom": 29, "magnetic_order": "none"}, "notes_on_the_results": {"notes": ["At Zr, Ag1, Ag2, Ag3 and Ag4, a coarser mesh of k-points may change the gradient by up to a quarter, or by 0.04 × 10²¹ V/m² where it is small."]}, "run_times": {"this_property": ["r²SCAN single point with electric field gradients, 2 runs (8 atoms): 22 s (1,296 k-points) and 40 s (2,640 k-points) on 16 vCPUs (AMD EPYC)."]}}